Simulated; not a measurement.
{"formula": "Rb2PbUS4", "space_group": "P2/m", "property": "effective masses", "method": {"name": "r²SCAN+rVV10 without spin–orbit coupling or phonons, as the bare bands' conductivity masses, averaged over each edge's carriers at 300 K", "program": "The DFT code and BoltzTraP2 26.3.1"}, "notes": ["A carrier's mass is the harmonic mean over directions.", "The distance to the next band is the least at one k-point, among the states within 0.1 eV of the edge.", "The moments are held in their order, which a real crystal may have lost at 300 K. Another order, even of nearly the same energy, can halve or double a heavy mass.", "Values are capped at 50 mₑ. A heavier mass is only rough, and the interpolation's noise can make it far too light.", "In reality an actinide's 5f bands are much changed by spin–orbit coupling and by correlation, which are left out, so the figures for any edge that is made of them are only a rough guide.", "The remaining notes are on the crystal's structure and ground state.", "A partly filled 5f shell has several states in r²SCAN, and a calculation can end in one that is up to 0.1 eV per atom above the lowest, with another gap and another ranking of the magnetic orders.", "The ground state's moments on uranium are the spins alone, without the orbital moments that spin–orbit coupling brings. The real moments on uranium, and their order, may be quite different, or they may vanish.", "r²SCAN puts the filled 5f levels of uranium too high and the empty ones too low, so the real gap may be much wider than r²SCAN's.", "r²SCAN+rVV10 can choose the wrong magnetic order, or give one to a crystal that really has none."], "caution": "Some of these results are doubtful; see the notes after them.", "structure": {"cell": {"a": 7.327, "b": 4.194, "c": 7.891, "beta": 107.41}, "sites": [["Rb", "1a", 0, 0, 0], ["Rb", "1e", 0.5, 0.5, 0], ["Pb", "1f", 0, 0.5, 0.5], ["U", "1g", 0.5, 0, 0.5], ["S", "2m", 0.2623, 0, 0.6996], ["S", "2n", 0.2873, 0.5, 0.3047]], "relaxed_in": "r²SCAN+rVV10", "starting_structure": "a calculated one from the Alexandria database"}, "values": {"electron_mass_mₑ": 5.5, "electron_masses_by_direction_mₑ": {"along b": 2.9, "along c": 5.1, "normal to the bc plane": "over 50"}, "electron_density_of_states_mass_mₑ": 4.4, "effective_density_of_conduction_states_at_300_K_per_cm3": 2.3e+20, "distance_to_the_next_conduction_band_of_its_spin_eV": 0.07, "hole_mass_mₑ": 2.6, "hole_masses_by_direction_mₑ": {"along b": 0.88, "along c": "over 50", "normal to the bc plane": "over 50"}, "hole_density_of_states_mass_mₑ": 5.4, "effective_density_of_valence_states_at_300_K_per_cm3": 3.1e+20, "distance_to_the_next_valence_band_of_its_spin_eV": 0.31}, "ground_state": {"method": "r²SCAN+rVV10", "program": "dft", "energy_above_hull_meV_per_atom": 0, "magnetic_order": "antiferromagnetic", "kind_of_order_is_decided_in_this_method": false}, "notes_on_the_results": {"notes": ["Electrons: 2.89 mₑ along b, 5.11 along c and 2400 normal to the bc plane, with a harmonic mean of 5.53. Their density-of-states mass, with all bands and valleys, is 4.43 mₑ. At the edge's own wavevector, the next band of its spin lies 0.14 eV higher. Among the states within 0.1 eV of the edge, that vertical distance falls to about 0.07 eV.", "Holes: 0.88 mₑ along b, 250 along c and 59000 normal to the bc plane, with a harmonic mean of 2.64. Their density-of-states mass, with all bands and valleys, is 5.37 mₑ. At the edge's own wavevector, the next band of its spin lies 0.40 eV lower. Among the states within 0.1 eV of the edge, that vertical distance falls to about 0.31 eV.", "The gap of these bands, 0.74 eV, is well under HSE06's, 2.48, so their edges may be other states than the real ones, or have other shapes.", "The magnetic cell is twice as large as the crystal's primitive cell. That folds the bands, so the next band can be the same one, brought from another wavevector.", "The remaining notes are on the crystal's structure and ground state.", "The magnetic order is undecided, since the lowest states are too close to rank with confidence."], "on_the_method": {"known_error": "We have no test on magnets or on bands as narrow as its electrons', whose masses depend strongly on the functional, and whose real carriers often hop as small polarons."}}, "run_times": {"this_property": ["r²SCAN+rVV10 single point with band energies, 6 runs (16 atoms, 80 k-points, spin-polarised): from 16 s (bands at 1 k-point) to 58 s (bands at 168 k-points) on 16 vCPUs, summing to 4.0 min.", "BoltzTraP2, band interpolation and Boltzmann transport (16 atoms, 10 bands, 315 irreducible k-points): 5 s on 4 vCPUs (Intel Xeon).", "Together these used 65 vCPU-minutes."]}}